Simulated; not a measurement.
{"formula": "Zn3BeS4", "space_group": "P-43m", "property": "large polarons", "method": {"name": "r²SCAN, by Fröhlich's model and Feynman's solution of it, from the band masses, the Born charges and the vibrations at Γ", "program": "dft", "known_error": "In our tests on six simple semiconductors and halides, the electrons' coupling lay within 20% of the value that follows from measurements in five (listed by Devreese, arXiv:cond-mat/0004497) and was half of it in CuCl (whose measured phonon we took from memory), and holes, edges of d or f bands and compounds of Pb, Bi or Po weren't tested."}, "notes": ["Masses are in electron masses, at the polar phonons' energy from each band edge, and α is the Fröhlich coupling. The model leaves out short-range forces, which can trap a carrier whatever its α.", "The remaining notes are on the crystal's structure and ground state.", "The gap in r²SCAN is typically 20 to 30% too narrow, by our tests."], "values": {"electron_frohlich_coupling": 0.582, "electron_polaron_binding_meV": 28, "electron_polaron_mass_m_e": 0.28, "hole_frohlich_coupling": 1.13, "hole_polaron_binding_meV": 55, "hole_polaron_mass_m_e": 1.2, "mean_longitudinal_polar_phonon_meV": 48}, "structure": {"cell": {"a": 5.26}, "sites": [["Zn", "3c", 0, 0.5, 0.5], ["Be", "1a", 0, 0, 0], ["S", "4e", 0.2356, 0.2356, 0.2356]], "relaxed_in": "r²SCAN", "starting_structure": "a calculated one from the Alexandria database"}, "ground_state": {"method": "r²SCAN", "program": "dft", "energy_above_hull_meV_per_atom": 20, "magnetic_order": "none"}, "notes_on_the_results": {"notes": ["ε∞ is 5.32 and ε₀ is 8.29, and 1/ε∞ − 1/ε₀, as a mean over directions, is 0.0674. The longitudinal polar modes that screen most lie between 35 and 66 meV.", "Electrons, at Γ: the conductivity mass is 0.25, and α uses ⟨√m⟩² = 0.25. Summed over the polar modes, α is 0.58, and with a mean phonon of 48 meV the length √(ħ/2mω) is 17.8 Å. The polaron is bound by 27.9 meV, and its mass is 0.28.", "Holes, at Γ: the conductivity mass is 0.96, and α uses ⟨√m⟩² = 0.96, over 3 bands. Summed over the polar modes, α is 1.13, and with a mean phonon of 48 meV the length √(ħ/2mω) is 9.1 Å. The polaron is bound by 54.6 meV, and its mass is 1.2. With the band's anisotropy, the coupling is taken to add to the polaron's mass as α = 1.25 would in a round band. By direction and band, the masses run from about 0.19 to 4.2 or more, so one mass stands for them only roughly."]}, "run_times": {"this_property": ["r²SCAN DFPT Γ-point phonons, permittivity and Born charges with their ground state (8 atoms, 54 k-points, further k-points of its own for the field's response): 73 s on 4 vCPUs (Intel Xeon).", "r²SCAN single point with band energies (8 atoms, 54 k-points, bands at 49 k-points): 13 s on 4 vCPUs (Intel Xeon).", "Together these used 5.7 vCPU-minutes."]}}